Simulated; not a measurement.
{"formula": "La3SbO3", "space_group": "C2/m", "property": "infrared spectrum", "method": {"name": "r²SCAN, from the harmonic vibrations at Γ and the Born charges", "program": "dft", "known_error": "In our tests of r²SCAN on 200 measured infrared and Raman lines of 41 crystals, half of the frequencies were within 1.6% and nine in ten within 7%, soft ones worst, but no intensity was compared with a measurement."}, "notes": ["By symmetry, the optical modes are 14Ag + 7Bg, seen in Raman spectra alone; and 6Au + 12Bu, seen in infrared spectra alone.", "The lines are at their harmonic, transverse frequencies. Stability away from Γ wasn't calculated. Intensities are areas, averaged over directions and for a mole of the formula as it's written. A relative one has the largest as 100, and is null where symmetry forbids the line. Brackets give the direction of the field that is absorbed. Only the main shares of the kinetic energy are given. A line with no motion named may still stretch bonds.", "The values leave out spin–orbit coupling."], "values": {"infrared_active_lines": 18, "strongest_line_cm-1": 286, "its_intensity_km_per_mol": 2053, "total_intensity_km_per_mol": 7744, "highest_polar_longitudinal_frequency_cm-1": 520, "lines": [{"frequency_cm-1": 47, "symmetry": "Ag", "relative_intensity": null, "raman_active": true, "kinetic_energy": "La 75%, Sb 22%"}, {"frequency_cm-1": 67, "symmetry": "Bg", "relative_intensity": null, "raman_active": true, "kinetic_energy": "La 55%, Sb 41%"}, {"frequency_cm-1": 70, "symmetry": "Au (∥ b)", "relative_intensity": 0, "raman_active": false, "kinetic_energy": "La 94%"}, {"frequency_cm-1": 74, "symmetry": "Bu (⊥ b)", "relative_intensity": 0, "raman_active": false, "kinetic_energy": "La 95%"}, {"frequency_cm-1": 84, "symmetry": "Ag", "relative_intensity": null, "raman_active": true, "kinetic_energy": "La 60%, Sb 37%"}, {"frequency_cm-1": 86, "symmetry": "Bg", "relative_intensity": null, "raman_active": true, "kinetic_energy": "Sb 50%, La 48%"}, {"frequency_cm-1": 90, "symmetry": "Au (∥ b)", "relative_intensity": 14, "raman_active": false, "kinetic_energy": "Sb 76%, La 23%"}, {"frequency_cm-1": 95, "symmetry": "Bu (⊥ b)", "relative_intensity": 8, "raman_active": false, "kinetic_energy": "Sb 76%, La 22%"}, {"frequency_cm-1": 97, "symmetry": "Ag", "relative_intensity": null, "raman_active": true, "kinetic_energy": "La 49%, Sb 49%"}, {"frequency_cm-1": 99, "symmetry": "Bu (⊥ b)", "relative_intensity": 11, "raman_active": false, "kinetic_energy": "Sb 51%, La 39%"}, {"frequency_cm-1": 103, "symmetry": "Au (∥ b)", "relative_intensity": 0, "raman_active": false, "kinetic_energy": "La 95%"}, {"frequency_cm-1": 105, "symmetry": "Ag", "relative_intensity": null, "raman_active": true, "kinetic_energy": "La 73%, Sb 19%"}, {"frequency_cm-1": 107, "symmetry": "Bg", "relative_intensity": null, "raman_active": true, "kinetic_energy": "La 90%"}, {"frequency_cm-1": 111, "symmetry": "Bg", "relative_intensity": null, "raman_active": true, "kinetic_energy": "La 100%"}, {"frequency_cm-1": 114, "symmetry": "Ag", "relative_intensity": null, "raman_active": true, "kinetic_energy": "La 59%, Sb 39%"}, {"frequency_cm-1": 124, "symmetry": "Bu (⊥ b)", "relative_intensity": 5, "raman_active": false, "kinetic_energy": "La 78%, Sb 19%"}, {"frequency_cm-1": 136, "symmetry": "Ag", "relative_intensity": null, "raman_active": true, "kinetic_energy": "La 61%, Sb 24%"}, {"frequency_cm-1": 137, "symmetry": "Bu (⊥ b)", "relative_intensity": 7, "raman_active": false, "kinetic_energy": "La 66%, O 27%"}, {"frequency_cm-1": 147, "symmetry": "Bu (⊥ b)", "relative_intensity": 9, "raman_active": false, "kinetic_energy": "La 77%, O 23%"}, {"frequency_cm-1": 152, "symmetry": "Ag", "relative_intensity": null, "raman_active": true, "kinetic_energy": "La 63%, O 29%"}, {"frequency_cm-1": 176, "symmetry": "Ag", "relative_intensity": null, "raman_active": true, "kinetic_energy": "La 94%"}, {"frequency_cm-1": 206, "symmetry": "Bu (⊥ b)", "relative_intensity": 28, "raman_active": false, "kinetic_energy": "O 87%", "motion": "stretches La–O"}, {"frequency_cm-1": 219, "symmetry": "Bu (⊥ b)", "relative_intensity": 15, "raman_active": false, "kinetic_energy": "La 55%, O 45%"}, {"frequency_cm-1": 238, "symmetry": "Ag", "relative_intensity": null, "raman_active": true, "kinetic_energy": "O 57%, La 42%"}, {"frequency_cm-1": 265, "symmetry": "Ag", "relative_intensity": null, "raman_active": true, "kinetic_energy": "O 88%", "motion": "stretches La–O"}, {"frequency_cm-1": 286, "symmetry": "Au (∥ b)", "relative_intensity": 100, "raman_active": false, "kinetic_energy": "O 92%", "motion": "stretches La–O"}, {"frequency_cm-1": 293, "symmetry": "Au (∥ b)", "relative_intensity": 4, "raman_active": false, "kinetic_energy": "O 94%", "motion": "stretches La–O"}, {"frequency_cm-1": 295, "symmetry": "Bg", "relative_intensity": null, "raman_active": true, "kinetic_energy": "O 97%", "motion": "stretches La–O"}, {"frequency_cm-1": 307, "symmetry": "Ag", "relative_intensity": null, "raman_active": true, "kinetic_energy": "O 97%", "motion": "stretches La–O"}, {"frequency_cm-1": 314, "symmetry": "Bg", "relative_intensity": null, "raman_active": true, "kinetic_energy": "O 95%", "motion": "stretches La–O"}, {"frequency_cm-1": 319, "symmetry": "Bu (⊥ b)", "relative_intensity": 70, "raman_active": false, "kinetic_energy": "O 96%", "motion": "stretches La–O"}, {"frequency_cm-1": 325, "symmetry": "Au (∥ b)", "relative_intensity": 8, "raman_active": false, "kinetic_energy": "O 98%", "motion": "stretches La–O"}, {"frequency_cm-1": 327, "symmetry": "Ag", "relative_intensity": null, "raman_active": true, "kinetic_energy": "O 97%", "motion": "stretches La–O"}, {"frequency_cm-1": 370, "symmetry": "Bg", "relative_intensity": null, "raman_active": true, "kinetic_energy": "O 100%", "motion": "stretches La–O"}, {"frequency_cm-1": 376, "symmetry": "Bu (⊥ b)", "relative_intensity": 61, "raman_active": false, "kinetic_energy": "O 93%", "motion": "stretches La–O"}, {"frequency_cm-1": 409, "symmetry": "Ag", "relative_intensity": null, "raman_active": true, "kinetic_energy": "O 95%", "motion": "stretches La–O"}, {"frequency_cm-1": 410, "symmetry": "Bu (⊥ b)", "relative_intensity": 25, "raman_active": false, "kinetic_energy": "O 98%", "motion": "stretches La–O"}, {"frequency_cm-1": 460, "symmetry": "Bu (⊥ b)", "relative_intensity": 13, "raman_active": false, "kinetic_energy": "O 95%", "motion": "stretches La–O"}, {"frequency_cm-1": 467, "symmetry": "Ag", "relative_intensity": null, "raman_active": true, "kinetic_energy": "O 98%", "motion": "stretches La–O"}]}, "structure": {"cell": {"a": 13.893, "b": 4.123, "c": 12.379, "beta": 118.66}, "sites": [["La", "4i", 0.1192, 0, 0.4442], ["La", "4i", 0.1279, 0, 0.8989], ["La", "4i", 0.3462, 0, 0.7933], ["Sb", "4i", 0.377, 0, 0.317], ["O", "4i", 0.064, 0, 0.2024], ["O", "4i", 0.3104, 0, 0.589], ["O", "4i", 0.3392, 0, 0.9883]], "relaxed_in": "r²SCAN", "starting_structure": "a measured one from the Crystallography Open Database"}, "ground_state": {"method": "r²SCAN", "program": "dft", "energy_above_hull_meV_per_atom": 0, "magnetic_order": "none"}, "notes_on_the_results": {"notes": ["The Born charges, as means over directions and each element's atoms, are 4.32 for La, −3.20 for Sb and −3.25 for O.", "The remaining notes are on the crystal's structure and ground state.", "At its size, the gap in r²SCAN is typically 20 to 40% too narrow, by our tests, and can be under half the real one."]}, "run_times": {"this_property": ["r²SCAN DFPT Γ-point phonons, permittivity and Born charges with their ground state (14 atoms, 80 k-points, 405-point k-mesh for the density and further k-points of its own for the field's response): 3.0 min on 16 vCPUs (AMD EPYC)."]}}